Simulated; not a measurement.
{"series": "Responses to fields and strains: AlN with n Sr on cation sites and n Hf on cation sites, in a cell of 48 formula units, stress-free", "what_changes": "the number n", "about": "These values are gathered from the members' own records, and the series may have further members that aren't given here. A pair of members is compared in the methods that have both. The methods disagree on it if two put it in opposite orders, each by more than any stated margin, and it's otherwise too close to tell if one is within that margin. Signs are counted likewise. A percentage is null where the mean size is within the margin. Agreement between methods doesn't show that they're right.", "quantities": [{"quantity": "the wurtzite phase's static permittivity along c", "methods_and_checks": ["DFT, for one domain at 0 K, from structures that the learned potential PET-MAD proposed. Each functional has its own relaxations. Against measurements, the static permittivity of stress-free cells in r²SCAN+rVV10 had errors of −35 to +15% (9 values) in AlN and its alloys."], "members": [{"member": "n = 0 (Al48N48)", "r²SCAN+rVV10": 9.15, "r²SCAN": 9.17, "PBEsol": 9.79, "LDA": 9.53, "HSE06": 9.15}, {"member": "n = 2 (Al44Sr2Hf2N48)", "r²SCAN+rVV10": 10.87, "r²SCAN": 10.92, "PBEsol": 11.51, "LDA": 11.24, "HSE06": 10.83}, {"member": "n = 4 (Al40Sr4Hf4N48)", "r²SCAN+rVV10": 11.47, "r²SCAN": 11.54, "PBEsol": 12.24, "LDA": 11.95, "HSE06": 11.44}, {"member": "n = 6 (Al36Sr6Hf6N48)", "r²SCAN+rVV10": 11.63, "r²SCAN": 11.7, "PBEsol": 12.39, "LDA": 12.13, "HSE06": 11.64}, {"member": "n = 8 (Al32Sr8Hf8N48)", "note": "No value in r²SCAN+rVV10. It had 1 of its 24 columns turn over."}, {"member": "n = 12 (Al24Sr12Hf12N48)", "r²SCAN+rVV10": 14.8, "r²SCAN": 14.92, "PBEsol": 16.01, "LDA": 15.63, "HSE06": 14.99}], "agreement": {"margin": 0.05, "all methods": {"on_each_member's_sign": {"agree": 5, "disagree": 0}, "on_each_pair's_order": {"agree": 10, "disagree": 0}}, "r²SCAN against r²SCAN+rVV10": {"on_each_member's_sign": {"agree": 5, "disagree": 0}, "on_each_pair's_order": {"agree": 10, "disagree": 0}, "mean_difference": 0.066, "mean_absolute_difference_as_percent_of_the_mean_size": 0.6, "mean_absolute_difference_in_changes_between_members_as_percent_of_their_mean_size": 1.8}, "PBEsol against r²SCAN+rVV10": {"on_each_member's_sign": {"agree": 5, "disagree": 0}, "on_each_pair's_order": {"agree": 10, "disagree": 0}, "mean_difference": 0.804, "mean_absolute_difference_as_percent_of_the_mean_size": 6.9, "mean_absolute_difference_in_changes_between_members_as_percent_of_their_mean_size": 10.5}, "LDA against r²SCAN+rVV10": {"on_each_member's_sign": {"agree": 5, "disagree": 0}, "on_each_pair's_order": {"agree": 10, "disagree": 0}, "mean_difference": 0.512, "mean_absolute_difference_as_percent_of_the_mean_size": 4.4, "mean_absolute_difference_in_changes_between_members_as_percent_of_their_mean_size": 8.6}, "HSE06 against r²SCAN+rVV10": {"on_each_member's_sign": {"agree": 5, "disagree": 0}, "on_each_pair's_order": {"agree": 10, "disagree": 0}, "mean_difference": 0.026, "mean_absolute_difference_as_percent_of_the_mean_size": 0.5, "mean_absolute_difference_in_changes_between_members_as_percent_of_their_mean_size": 4.1}}}, {"quantity": "the wurtzite phase's e33, in C/m²", "methods_and_checks": ["DFT, for one domain at 0 K, from structures that the learned potential PET-MAD proposed. Each functional has its own relaxations. Against measurements, the constants e of stress-free cells in r²SCAN+rVV10 had errors of −13 to +24% (14 values) in AlN and its alloys."], "members": [{"member": "n = 0 (Al48N48)", "r²SCAN+rVV10": 1.51, "r²SCAN": 1.46, "PBEsol": 1.59, "LDA": 1.64, "HSE06": 1.53}, {"member": "n = 2 (Al44Sr2Hf2N48)", "r²SCAN+rVV10": 1.7, "r²SCAN": 1.65, "PBEsol": 1.77, "LDA": 1.84, "HSE06": 1.72}, {"member": "n = 4 (Al40Sr4Hf4N48)", "r²SCAN+rVV10": 1.48, "r²SCAN": 1.43, "PBEsol": 1.59, "LDA": 1.66, "HSE06": 1.49}, {"member": "n = 6 (Al36Sr6Hf6N48)", "r²SCAN+rVV10": 1.35, "r²SCAN": 1.27, "PBEsol": 1.45, "LDA": 1.53, "HSE06": 1.34}, {"member": "n = 8 (Al32Sr8Hf8N48)", "note": "No value in r²SCAN+rVV10. It had 1 of its 24 columns turn over."}, {"member": "n = 12 (Al24Sr12Hf12N48)", "r²SCAN+rVV10": 1.71, "r²SCAN": 1.65, "PBEsol": 1.72, "LDA": 1.82, "HSE06": 1.66}], "agreement": {"margin": 0.015, "all methods": {"on_each_member's_sign": {"agree": 5, "disagree": 0}, "on_each_pair's_order": {"agree": 8, "disagree": 1, "too_close_to_tell": 1}}, "r²SCAN against r²SCAN+rVV10": {"on_each_member's_sign": {"agree": 5, "disagree": 0}, "on_each_pair's_order": {"agree": 9, "disagree": 0, "too_close_to_tell": 1}, "mean_difference": -0.058, "mean_absolute_difference_as_percent_of_the_mean_size": 3.7, "mean_absolute_difference_in_changes_between_members_as_percent_of_their_mean_size": 7.4}, "PBEsol against r²SCAN+rVV10": {"on_each_member's_sign": {"agree": 5, "disagree": 0}, "on_each_pair's_order": {"agree": 8, "disagree": 0, "too_close_to_tell": 2}, "mean_difference": 0.074, "mean_absolute_difference_as_percent_of_the_mean_size": 4.8, "mean_absolute_difference_in_changes_between_members_as_percent_of_their_mean_size": 24.5}, "LDA against r²SCAN+rVV10": {"on_each_member's_sign": {"agree": 5, "disagree": 0}, "on_each_pair's_order": {"agree": 8, "disagree": 1, "too_close_to_tell": 1}, "mean_difference": 0.148, "mean_absolute_difference_as_percent_of_the_mean_size": 9.5, "mean_absolute_difference_in_changes_between_members_as_percent_of_their_mean_size": 20.2}, "HSE06 against r²SCAN+rVV10": {"on_each_member's_sign": {"agree": 5, "disagree": 0}, "on_each_pair's_order": {"agree": 9, "disagree": 0, "too_close_to_tell": 1}, "mean_difference": -0.002, "mean_absolute_difference_as_percent_of_the_mean_size": 1.4, "mean_absolute_difference_in_changes_between_members_as_percent_of_their_mean_size": 18.1}}}, {"quantity": "the wurtzite phase's d33 with its plane clamped, in pm/V", "methods_and_checks": ["DFT, for one domain at 0 K, from structures that the learned potential PET-MAD proposed. Each functional has its own relaxations. Against measurements, the constants d of stress-free cells in r²SCAN+rVV10 had errors of −22 to +28% (9 values) in AlN and its alloys."], "members": [{"member": "n = 0 (Al48N48)", "r²SCAN+rVV10": 3.92, "r²SCAN": 3.81, "PBEsol": 4.48, "LDA": 4.43, "HSE06": 4.02}, {"member": "n = 2 (Al44Sr2Hf2N48)", "r²SCAN+rVV10": 5.16, "r²SCAN": 5.04, "PBEsol": 5.84, "LDA": 5.8, "HSE06": 5.27}, {"member": "n = 4 (Al40Sr4Hf4N48)", "r²SCAN+rVV10": 5.01, "r²SCAN": 4.83, "PBEsol": 5.83, "LDA": 5.82, "HSE06": 5.1}, {"member": "n = 6 (Al36Sr6Hf6N48)", "r²SCAN+rVV10": 5.14, "r²SCAN": 4.88, "PBEsol": 5.98, "LDA": 6.02, "HSE06": 5.19}, {"member": "n = 8 (Al32Sr8Hf8N48)", "note": "No value in r²SCAN+rVV10. It had 1 of its 24 columns turn over."}, {"member": "n = 12 (Al24Sr12Hf12N48)", "r²SCAN+rVV10": 10.87, "r²SCAN": 10.21, "PBEsol": 12.13, "LDA": 12.82, "HSE06": 10.5}], "agreement": {"margin": 0.05, "all methods": {"on_each_member's_sign": {"agree": 5, "disagree": 0}, "on_each_pair's_order": {"agree": 7, "disagree": 1, "too_close_to_tell": 2}}, "r²SCAN against r²SCAN+rVV10": {"on_each_member's_sign": {"agree": 5, "disagree": 0}, "on_each_pair's_order": {"agree": 8, "disagree": 0, "too_close_to_tell": 2}, "mean_difference": -0.266, "mean_absolute_difference_as_percent_of_the_mean_size": 4.4, "mean_absolute_difference_in_changes_between_members_as_percent_of_their_mean_size": 8.8}, "PBEsol against r²SCAN+rVV10": {"on_each_member's_sign": {"agree": 5, "disagree": 0}, "on_each_pair's_order": {"agree": 8, "disagree": 0, "too_close_to_tell": 2}, "mean_difference": 0.832, "mean_absolute_difference_as_percent_of_the_mean_size": 13.8, "mean_absolute_difference_in_changes_between_members_as_percent_of_their_mean_size": 11.1}, "LDA against r²SCAN+rVV10": {"on_each_member's_sign": {"agree": 5, "disagree": 0}, "on_each_pair's_order": {"agree": 8, "disagree": 0, "too_close_to_tell": 2}, "mean_difference": 0.958, "mean_absolute_difference_as_percent_of_the_mean_size": 15.9, "mean_absolute_difference_in_changes_between_members_as_percent_of_their_mean_size": 22.2}, "HSE06 against r²SCAN+rVV10": {"on_each_member's_sign": {"agree": 5, "disagree": 0}, "on_each_pair's_order": {"agree": 9, "disagree": 0, "too_close_to_tell": 1}, "mean_difference": -0.004, "mean_absolute_difference_as_percent_of_the_mean_size": 2.4, "mean_absolute_difference_in_changes_between_members_as_percent_of_their_mean_size": 7.2}}}, {"quantity": "the wurtzite phase's thickness coupling kt², in %", "methods_and_checks": ["DFT, for one domain at 0 K, from structures that the learned potential PET-MAD proposed. Each functional has its own relaxations. Against measurements, the coupling of stress-free cells in r²SCAN+rVV10 had errors of −4 to +94% (7 values) in AlN and its alloys."], "members": [{"member": "n = 0 (Al48N48)", "r²SCAN+rVV10": 6.8, "r²SCAN": 6.4, "PBEsol": 7.6, "LDA": 7.9, "HSE06": 7.1}, {"member": "n = 2 (Al44Sr2Hf2N48)", "r²SCAN+rVV10": 8.3, "r²SCAN": 7.9, "PBEsol": 9.2, "LDA": 9.7, "HSE06": 8.6}, {"member": "n = 4 (Al40Sr4Hf4N48)", "r²SCAN+rVV10": 6.8, "r²SCAN": 6.3, "PBEsol": 7.9, "LDA": 8.3, "HSE06": 7.0}, {"member": "n = 6 (Al36Sr6Hf6N48)", "r²SCAN+rVV10": 6.3, "r²SCAN": 5.7, "PBEsol": 7.3, "LDA": 7.9, "HSE06": 6.3}, {"member": "n = 8 (Al32Sr8Hf8N48)", "note": "No value in r²SCAN+rVV10. It had 1 of its 24 columns turn over."}, {"member": "n = 12 (Al24Sr12Hf12N48)", "r²SCAN+rVV10": 12.5, "r²SCAN": 11.3, "PBEsol": 12.9, "LDA": 14.5, "HSE06": 11.6}], "agreement": {"margin": 0.15, "all methods": {"on_each_member's_sign": {"agree": 5, "disagree": 0}, "on_each_pair's_order": {"agree": 8, "disagree": 0, "too_close_to_tell": 2}}, "r²SCAN against r²SCAN+rVV10": {"on_each_member's_sign": {"agree": 5, "disagree": 0}, "on_each_pair's_order": {"agree": 9, "disagree": 0, "too_close_to_tell": 1}, "mean_difference": -0.62, "mean_absolute_difference_as_percent_of_the_mean_size": 7.6, "mean_absolute_difference_in_changes_between_members_as_percent_of_their_mean_size": 12.9}, "PBEsol against r²SCAN+rVV10": {"on_each_member's_sign": {"agree": 5, "disagree": 0}, "on_each_pair's_order": {"agree": 9, "disagree": 0, "too_close_to_tell": 1}, "mean_difference": 0.84, "mean_absolute_difference_as_percent_of_the_mean_size": 10.3, "mean_absolute_difference_in_changes_between_members_as_percent_of_their_mean_size": 11.5}, "LDA against r²SCAN+rVV10": {"on_each_member's_sign": {"agree": 5, "disagree": 0}, "on_each_pair's_order": {"agree": 8, "disagree": 0, "too_close_to_tell": 2}, "mean_difference": 1.52, "mean_absolute_difference_as_percent_of_the_mean_size": 18.7, "mean_absolute_difference_in_changes_between_members_as_percent_of_their_mean_size": 14.4}, "HSE06 against r²SCAN+rVV10": {"on_each_member's_sign": {"agree": 5, "disagree": 0}, "on_each_pair's_order": {"agree": 9, "disagree": 0, "too_close_to_tell": 1}, "mean_difference": -0.02, "mean_absolute_difference_as_percent_of_the_mean_size": 4.2, "mean_absolute_difference_in_changes_between_members_as_percent_of_their_mean_size": 19.4}}}, {"quantity": "the wurtzite phase's C33, in GPa", "methods_and_checks": ["DFT, for one domain at 0 K, from structures that the learned potential PET-MAD proposed. Each functional has its own relaxations. Against measurements, the stiffness of stress-free cells in r²SCAN+rVV10 had errors of −16 to +14% (19 values) in AlN and its alloys."], "members": [{"member": "n = 0 (Al48N48)", "r²SCAN+rVV10": 384.0, "r²SCAN": 384.0, "PBEsol": 354.0, "LDA": 371.0, "HSE06": 381.0}, {"member": "n = 2 (Al44Sr2Hf2N48)", "r²SCAN+rVV10": 329.0, "r²SCAN": 328.0, "PBEsol": 303.0, "LDA": 317.0, "HSE06": 326.0}, {"member": "n = 4 (Al40Sr4Hf4N48)", "r²SCAN+rVV10": 296.0, "r²SCAN": 296.0, "PBEsol": 272.0, "LDA": 285.0, "HSE06": 293.0}, {"member": "n = 6 (Al36Sr6Hf6N48)", "r²SCAN+rVV10": 262.0, "r²SCAN": 261.0, "PBEsol": 242.0, "LDA": 253.0, "HSE06": 258.0}, {"member": "n = 8 (Al32Sr8Hf8N48)", "note": "No value in r²SCAN+rVV10. It had 1 of its 24 columns turn over."}, {"member": "n = 12 (Al24Sr12Hf12N48)", "r²SCAN+rVV10": 158.0, "r²SCAN": 162.0, "PBEsol": 142.0, "LDA": 142.0, "HSE06": 158.0}], "agreement": {"margin": 1.5, "all methods": {"on_each_member's_sign": {"agree": 5, "disagree": 0}, "on_each_pair's_order": {"agree": 10, "disagree": 0}}, "r²SCAN against r²SCAN+rVV10": {"on_each_member's_sign": {"agree": 5, "disagree": 0}, "on_each_pair's_order": {"agree": 10, "disagree": 0}, "mean_difference": 0.4, "mean_absolute_difference_as_percent_of_the_mean_size": 0.4, "mean_absolute_difference_in_changes_between_members_as_percent_of_their_mean_size": 2.1}, "PBEsol against r²SCAN+rVV10": {"on_each_member's_sign": {"agree": 5, "disagree": 0}, "on_each_pair's_order": {"agree": 10, "disagree": 0}, "mean_difference": -23.2, "mean_absolute_difference_as_percent_of_the_mean_size": 8.1, "mean_absolute_difference_in_changes_between_members_as_percent_of_their_mean_size": 6.6}, "LDA against r²SCAN+rVV10": {"on_each_member's_sign": {"agree": 5, "disagree": 0}, "on_each_pair's_order": {"agree": 10, "disagree": 0}, "mean_difference": -12.2, "mean_absolute_difference_as_percent_of_the_mean_size": 4.3, "mean_absolute_difference_in_changes_between_members_as_percent_of_their_mean_size": 3.1}, "HSE06 against r²SCAN+rVV10": {"on_each_member's_sign": {"agree": 5, "disagree": 0}, "on_each_pair's_order": {"agree": 10, "disagree": 0}, "mean_difference": -2.6, "mean_absolute_difference_as_percent_of_the_mean_size": 0.9, "mean_absolute_difference_in_changes_between_members_as_percent_of_their_mean_size": 1.5}}}]}